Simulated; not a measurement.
{"formula": "Ca3Mg7Pd4", "space_group": "C2/m", "property": "Bader charges", "method": {"name": "r²SCAN, with Bader's analysis of the density", "program": "our DFT code", "known_error": "In our tests on over 100 crystals, our DFT code's and VASP's mean charges of an element differed by 0.01 e in the median, and by about 0.3 e at most, in perchlorates, where our DFT code's match a calculation with all the electrons."}, "notes": ["Sites are numbered by element in the order of the structure's list, and are given only where an element's atoms differ by 0.05 e or more.", "A Bader charge is not an oxidation state: in a salt it's usually smaller, and in an alloy it also counts how the atoms share the space.", "Our own script averages the atoms' charges, and gives any maximum of the density on a bond between two like atoms of a non-metal or metalloid to those atoms.", "Electrons between the atoms, as in an electride, count as an atom's unless the density has a maximum there."], "structure": {"cell": {"a": 16.291, "b": 4.371, "c": 10.43, "beta": 124.47}, "sites": [["Ca", "2a", 0, 0, 0], ["Ca", "4i", 0.3074, 0, 0.2934], ["Mg", "2c", 0, 0, 0.5], ["Mg", "4i", 0.168, 0, 0.4254], ["Mg", "4i", 0.3154, 0, 0.9804], ["Mg", "4i", 0.4883, 0, 0.7142], ["Pd", "4i", 0.1071, 0, 0.8182], ["Pd", "4i", 0.3301, 0, 0.7283]], "relaxed_in": "r²SCAN", "starting_structure": "a calculated one from the Alexandria database"}, "values": {"mean_charges_e": {"Ca": 1.35, "Mg": 1.21, "Pd": -3.13}, "charges_of_unlike_sites_e": {"Ca1": 1.42, "Ca2": 1.32, "Mg1": 0.83, "Mg2": 1.26, "Mg3": 1.35, "Mg4": 1.22, "Pd1": -3.31, "Pd2": -2.96}, "mean_basin_volumes_Å3": {"Ca": 15.3, "Mg": 10.4, "Pd": 46.9}}, "ground_state": {"method": "r²SCAN", "program": "our DFT code", "energy_above_hull_meV_per_atom": 27, "magnetic_order": "none"}, "run_times": {"this_property": ["Our DFT code, r²SCAN single point with Bader charges (14 atoms, 288 k-points): 15 s on 16 vCPUs (AMD EPYC)."]}}